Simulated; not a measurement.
{"material": "amorphous As₁₃Sb₁₀Te₇₇", "family": "selector and phase-change alloys", "design": {"base": "Te", "second": "Sb", "second_percent": 10, "third": "As", "third_percent": 13, "fourth": null, "fourth_percent": 0}, "nominal_atomic_percent": {"As": 13.0, "Sb": 10.0, "Te": 77.0}, "method": "One cell of this glass, which learned potentials quenched from the melt and DFT then relaxed. One cell's values scatter about the glass's. The melts were cooled under a load, which was chosen to bring six trial glasses near their measured densities. So fast a quench leaves more disorder than a real glass has, and the composition may really crystallise or unmix. VASP then calculated the cells in r²SCAN+rVV10 at one k-point, without spin. A cell counts as relaxed if no force is over 0.15 eV/Å. A learned potential proposes how the ions follow a strain or a field, and directions in which it slides are pinned. That can leave one cell's modulus a fifth too high. The moduli are Voigt's averages, an upper bound. Neighbours are counted within 0.4 Å of the sum of their covalent radii but not across four-membered rings, and their means are over the atoms. The mean bond length averages each kind of bond's median. The formation energy is from the elements' crystals and molecules, whose runs had their own cutoff and k-meshes, with no correction. The electrons' responses are plain r²SCAN's. The spectrum is of independent electrons on a finer mesh, with the empty bands raised by HSE06's shift. Tauc's line is fitted where α is 100,000 to 400,000 per cm. The index is at 1550 nm, from that spectrum alone. The index leaves out the defects' absorption, below the Tauc gap or under 0.25 eV in r²SCAN. A nearly gapless cell's index can be a fifth from the others'.", "check_against_measurements": {"summary": "Against measurements on chalcogenide films and glasses, this method's mean error, and its root-mean-square error in a change, were: density 3% low and 4% (32 cases, and 1 with no value); Young's modulus 14% low and 20% (32 cases); index 7% high and 11% (18 cases); dielectric constant κ 4% high and 24% (8 cases, and 2 with no value); Tauc gap 22% low and 29% (27 cases). Over amorphous materials of all sorts, they were 1% high and 2% for 50 bond lengths, and 1% high and 13% for 53 coordination numbers. Between like materials the Tauc gap did no better than predicting no change. There were too few cases to judge dielectric constant κ. No formation energy or thermal conductivity was compared.", "properties": {"density": {"bar": "met", "least_change_taken_as_resolved": "10%"}, "Young's modulus": {"bar": "missed, with an error in a change of 20%, against a bar of 13% and 44% for predicting no change", "least_change_taken_as_resolved": "22%"}, "refractive index": {"bar": "missed, with an error in a change of 11%, against a bar of 3.5% and 22% for predicting no change", "least_change_taken_as_resolved": "13%"}, "mean bond length": {"bar": "missed, with an error in a change of 2.7% among films, against a bar of 2% and 22% for predicting no change", "least_change_taken_as_resolved": "4%"}, "mean coordination number": {"bar": "missed, with an error in a change of 13% (15% among films), against a bar of 10% and 69% for predicting no change", "least_change_taken_as_resolved": "17%"}}, "failed": {"Tauc gap, between like materials": "an error in a change of 29%, against a bar of 9% and 24% for predicting no change"}}, "atoms_in_the_cell": {"As": 14, "Sb": 10, "Te": 79}, "density_g_per_cm3": 5.666, "youngs_modulus_gpa": 19.013, "mean_coordination": 2.369, "mean_bond_length_angstrom": 2.8, "formation_energy_ev_per_atom": 0.085, "bulk_modulus_gpa": 16.385, "shear_modulus_gpa": 7.276, "failures": [], "structure_from_the_learned_potential": {"cubic_cell_side_angstrom": 15.063, "positions_angstrom": {"As": [[2.457, 3.262, 1.859], [1.087, 13.984, 3.742], [11.283, 2.42, 8.562], [3.234, 6.646, 3.897], [11.742, 3.262, 5.027], [9.311, 7.454, 4.942], [4.869, 11.751, 12.963], [4.106, 1.165, 14.062], [10.569, 11.117, 6.194], [11.715, 4.437, 7.197], [11.772, 10.026, 0.327], [3.294, 11.834, 14.87], [11.262, 11.02, 10.408], [1.287, 10.708, 5.414]], "Sb": [[0.17, 4.723, 4.799], [8.803, 11.131, 2.679], [14.517, 1.093, 6.799], [1.551, 13.249, 8.183], [8.456, 11.508, 13.435], [4.424, 9.209, 8.153], [8.173, 8.048, 15.052], [7.934, 3.763, 10.34], [13.477, 3.805, 1.543], [8.545, 14.717, 4.937]], "Te": [[11.63, 0.597, 6.632], [3.637, 11.484, 6.436], [2.755, 10.011, 10.317], [3.028, 4.259, 5.773], [7.47, 6.53, 3.253], [6.229, 5.424, 7.307], [9.007, 4.446, 1.97], [1.674, 13.879, 14.536], [0.767, 8.108, 5.005], [12.245, 5.572, 14.347], [12.95, 12.3, 13.142], [3.581, 0.108, 1.39], [12.39, 9.331, 5.351], [2.46, 3.252, 14.293], [1.915, 1.366, 10.471], [5.062, 8.073, 5.113], [0.665, 5.185, 12.07], [9.158, 3.225, 4.595], [14.586, 2.786, 11.259], [3.508, 12.746, 10.871], [5.328, 6.591, 9.754], [8.153, 9.788, 5.339], [11.037, 12.804, 4.175], [9.993, 8.988, 13.037], [1.628, 10.097, 13.843], [11.603, 3.183, 12.46], [6.701, 10.517, 0.741], [11.929, 8.038, 7.884], [12.513, 12.205, 8.402], [4.642, 4.669, 2.537], [9.712, 9.513, 8.801], [6.141, 1.911, 2.723], [6.767, 10.684, 9.649], [0.416, 12.604, 12.112], [14.495, 14.9, 9.468], [6.2, 13.006, 8.089], [3.97, 3.311, 11.174], [14.961, 2.106, 3.773], [8.738, 2.336, 8.048], [5.904, 5.138, 13.783], [10.586, 4.976, 10.611], [14.941, 10.753, 9.009], [13.75, 7.954, 14.536], [7.64, 7.782, 10.848], [8.825, 6.333, 7.369], [5.461, 2.102, 9.2], [14.298, 4.153, 7.592], [7.948, 14.887, 1.858], [9.642, 12.99, 11.048], [6.335, 2.369, 14.782], [10.366, 8.387, 1.813], [13.991, 8.894, 11.749], [2.574, 5.151, 8.375], [6.713, 12.834, 3.813], [11.858, 14.777, 12.443], [14.977, 8.551, 2.312], [14.739, 13.333, 5.886], [11.589, 1.232, 2.452], [3.076, 7.854, 14.758], [13.48, 14.648, 1.252], [12.452, 5.494, 3.608], [8.85, 13.481, 7.551], [2.599, 0.808, 7.253], [9.752, 1.624, 0.425], [4.044, 8.649, 2.264], [8.67, 5.242, 13.965], [0.857, 5.428, 1.695], [13.888, 6.516, 10.422], [1.712, 7.799, 8.128], [3.409, 14.819, 4.805], [1.952, 11.6, 3.034], [8.601, 1.555, 12.003], [5.576, 7.997, 12.872], [6.379, 0.031, 11.12], [6.159, 1.251, 5.605], [6.349, 13.744, 13.789], [10.201, 12.533, 0.352], [13.234, 10.784, 2.623], [13.953, 1.104, 14.03]]}}, "structure_relaxed_by_dft": {"cubic_cell_side_angstrom": 15.353, "positions_angstrom": {"As": [[2.582, 3.52, 2.189], [1.048, 14.178, 3.902], [11.152, 2.39, 8.786], [3.521, 6.785, 4.025], [11.764, 3.513, 5.292], [9.688, 7.782, 4.63], [5.026, 11.992, 13.108], [3.979, 1.568, 14.411], [10.67, 11.35, 5.921], [11.774, 4.498, 7.601], [12.165, 10.116, 0.233], [3.572, 12.063, 15.147], [10.961, 11.195, 10.372], [1.725, 10.885, 5.66]], "Sb": [[0.14, 4.788, 5.302], [9.008, 11.391, 2.337], [14.507, 1.115, 6.987], [1.298, 13.616, 8.219], [8.622, 11.934, 13.501], [4.468, 8.996, 8.437], [8.247, 8.341, 14.952], [8.048, 3.543, 10.949], [13.751, 4.049, 1.91], [8.843, 14.882, 4.795]], "Te": [[11.663, 0.616, 6.886], [4.307, 10.677, 6.083], [2.744, 10.187, 10.458], [2.91, 4.118, 6.06], [7.724, 6.8, 3.129], [6.539, 5.103, 6.952], [8.974, 4.443, 2.205], [1.812, 13.964, 14.802], [0.682, 8.495, 5.111], [12.592, 5.753, 14.923], [13.318, 12.753, 13.6], [3.921, 0.295, 1.548], [12.461, 9.529, 5.26], [2.283, 3.541, 14.948], [1.581, 1.501, 10.768], [5.443, 7.494, 5.819], [0.734, 5.655, 11.899], [9.169, 3.325, 4.86], [14.883, 3.156, 11.899], [3.645, 12.784, 10.965], [5.769, 5.864, 9.493], [8.346, 10.018, 5.023], [11.201, 13.108, 4.036], [10.095, 9.458, 13.058], [2.014, 10.056, 14.483], [11.652, 3.17, 12.979], [6.822, 10.866, 0.506], [11.798, 8.266, 7.713], [12.56, 12.234, 8.535], [4.838, 4.945, 2.619], [9.086, 10.267, 8.709], [6.193, 1.664, 2.735], [6.748, 11.433, 9.731], [0.502, 12.828, 12.56], [14.732, 15.14, 9.692], [6.364, 13.264, 7.644], [3.899, 3.225, 11.868], [15.12, 2.278, 4.086], [8.543, 2.302, 8.388], [6.433, 5.07, 13.609], [10.452, 5.041, 11.163], [14.982, 10.94, 9.354], [13.875, 8.172, 14.732], [7.917, 7.563, 10.544], [9.427, 6.759, 7.117], [4.954, 1.432, 10.018], [14.351, 3.911, 8.026], [8.227, 15.098, 1.596], [10.034, 13.454, 11.286], [6.378, 2.543, 14.942], [10.462, 8.627, 1.58], [14.093, 9.346, 11.602], [2.549, 5.017, 8.651], [6.929, 13.079, 3.678], [12.691, 0.092, 12.917], [15.32, 8.74, 2.432], [14.817, 13.509, 5.916], [11.762, 1.521, 2.656], [3.743, 8.072, 0.013], [13.611, 15.055, 1.588], [12.572, 5.678, 3.96], [9.047, 13.93, 7.539], [2.414, 0.777, 7.34], [10.031, 1.734, 0.498], [4.385, 8.887, 2.582], [9.053, 5.465, 14.519], [0.93, 5.624, 2.336], [14.01, 6.86, 10.428], [1.894, 7.712, 8.359], [3.336, 14.842, 5.09], [2.097, 11.825, 3.251], [9.367, 1.484, 12.411], [6.137, 8.089, 12.601], [7.021, 15.165, 11.102], [6.263, 1.138, 5.474], [6.171, 14.32, 13.625], [10.307, 13.042, 0.13], [13.584, 10.954, 2.412], [14.511, 1.202, 14.785]]}}, "run_times": ["melt and quench on a learned NEP in LAMMPS, and an anneal on PET-MAD-S 1.6, 6 runs (97 to 103 atoms): 1,175 to 2,290 s each on 4 vCPUs (AMD EPYC).", "r²SCAN+rVV10 relaxation in VASP, 6 runs (97 to 103 atoms): 926 to 1,797 s each on 16 vCPUs (AMD EPYC, Intel Xeon).", "r²SCAN response to a field in VASP, with no result, 3 runs: 135 to 192 s each on 16 vCPUs (AMD EPYC).", "r²SCAN+rVV10 elastic constants in VASP, 6 runs (97 to 103 atoms): 1,117 to 2,421 s each on 16 vCPUs (AMD EPYC, Intel Xeon).", "HSE06 levels in VASP, 4 runs (97 to 103 atoms): 229 to 483 s each on 16 vCPUs (AMD EPYC, Intel Xeon).", "r²SCAN optical spectrum in VASP, 4 runs (97 to 103 atoms): 377 to 1,453 s each on 16 vCPUs (AMD EPYC, Intel Xeon).", "r²SCAN response to a field in VASP (97 atoms): 3,963 s on 16 vCPUs (AMD EPYC).", "r²SCAN+rVV10 force constants in VASP (97 atoms): 782 s on 16 vCPUs (AMD EPYC)."]}